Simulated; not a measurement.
{"property": "core-level binding energies and their shifts (XPS)", "surface": "bare cubic TaN(100), distorted", "species": "O (oxygen atom), adsorbed whole. It is bonded to 2 Ta of the surface. Within the slab 4 Ta–N bonds opened.", "structure_from": "r²SCAN+rVV10 in our DFT code relaxed it, after a search with a learned potential. It's the lowest structure found in which the adsorbate stays whole, and its reactions, which may lead lower, weren't searched for. In that functional it lies at -7.19 eV from the clean slab and the free adsorbate.", "series": ["Core levels after adsorption of single atoms on bare cubic TaN(100), distorted, changing the element", "Core levels after adsorption of OHx on bare cubic TaN(100), distorted, changing the number of H", "Core levels after adsorption of O on the bare (100) faces of cubic nitrides and carbides, changing the compound"], "slab": "The slab was cut from the bulk crystal, with 3 atomic layers. The lowest is held at the bulk's places. The best arrangements from annealing with the learned potential PET-MAD-S were at most 0.01 eV lower in DFT. Here its cell has 48 Ta, 48 N and O in all, on 1.54 nm², which makes 0.65 of the added species per nm². Real cubic TaN has vacancies. This perfect, thin slab distorts, which lifts one top N in four and lowers the energy by about 0.17 eV for each top Ta. That pattern is this cell's, not a measured one, and an adsorbate can change it. The clean face is metastable, as a rearranged form of a slab of 64 atoms lies about 0.9 eV lower in r²SCAN+rVV10.", "definition": "A binding energy is the energy that takes one electron out of that atom's core shell, with the other electrons relaxed and the nuclei held, as in the main line of an X-ray photoelectron spectrum (XPS). It counts from the Fermi level. For a shift from a gas, the clean face's work function is added. A shift is this line less the other, so that a positive one is a higher binding energy. Its initial-state part is the change in the depth of the shell's Kohn–Sham level without a hole, and its final-state part is the rest, which is negative where the hole is better screened. Satellites, multiplets and vibrations are left out.", "method": "Plane-wave PAW DFT in VASP 6.6.1, in r²SCAN, RPBE and PBEsol, all on that one structure, with a cutoff of 450 eV, real-space projectors, Gaussian smearing of 0.15 eV, a Γ-centred 3×3 mesh, and the Coulomb kernel cut off across the vacuum. The PAW files are Ta_pv, N_GW and O. Each energy is the difference of two self-consistent total energies, with and without the hole (ΔSCF). The hole is spherical and has no spin, and the rest of the core is frozen. The runs have no spin. The electron goes to the Fermi level. Our own classical correction, for a charge and its mirror image with the calculated dipole, takes out the repulsion of the hole's periodic images. Charges are Bader's, from critic2, and count the hole's own. They're only a rough guide to a shift, since a hole makes its atom's basin swell, and the border between two atoms of one element moves easily. So a species' gain of Bader electrons overstates what the hole draws from the slab, most of all where its atom is bonded to the surface. A bond here is a distance within about 0.4 Å of the sum of two covalent radii.", "scale": "The calculation gives only differences, so each functional is made to match one measured line of each element, which no shift depends on: O 1s at 539.9 eV in H2O gas (as given by Ozaki et al., 2016); Ta 4f7/2 at 21.6 eV from the Fermi level in tantalum (as given by the X-Ray Data Booklet); N 1s at 405.52 eV in NH3 gas (as given by Jana and Herbert, 2023).", "known_errors": "Our lab check was on faces of metals, clean and with atoms or small molecules. r²SCAN missed 19 measured shifts of the substrate's own top atoms by 0.07 eV on average, or 20% of their mean size (RPBE by 0.06 eV and PBEsol by 0.06 eV), and by 0.1 at most, and had the right sign in 15 of the 15 of 0.2 eV or more. It missed 34 binding energies by 0.20 eV on average, or 0.05% (RPBE by 0.26 eV and PBEsol by 0.27 eV), and by 0.7 at most. In a change of those from one species or surface to another it missed by 0.29 eV, or 23% of the changes' mean size. That met our own marks. It had no case like this one, with such a species on this sort of substrate, so these values' errors may be larger. The scale of Ta is set in a metallic crystal, and carries over to other materials less well. On such scales r²SCAN's binding energies of gases were off from measurements by -0.1 to +0.1 eV for Sn, -1.2 to -0.3 eV for Ti, -1.1 to -0.3 eV for Cr, +0.3 to +0.4 eV for Fe and +0.2 to +0.9 eV for Co (at most 0.3%), and no other element was tested. A distance between such a line and another element's has that error too, and shifts between like compounds should be surer. On the molecules by which we chose the PAW files, r²SCAN's shifts differed on average from those of all-electron PySCF, whose whole core relaxes, by 0.03 eV for O (2%; 8 molecules; 0.05 eV in the final-state part alone), 0.19 eV for Ta (6%; 3 molecules; 0.07 eV in the final-state part alone) and 0.04 eV for N (1%; 8 molecules; 0.02 eV in the final-state part alone). In tests on Al, Cu or Ru, a line moved by 0.02 eV on average and 0.07 at most with the holes twice as far apart, at the same coverage (6 holes, in PBEsol); by 0.01 eV on average and 0.02 at most with a finer k-mesh (6 holes, in PBEsol); by 0.04 eV on average and 0.14 at most with a cutoff of 600 eV and exact projectors (6 holes, in r²SCAN). At the top of a tall species the holes' distance moved one by 0.11 eV. No thicker slab of a metal was tested. No shift of a surface species from a free molecule was checked against measurements, and such a one also has the error of the face's vacuum level. The lines are for this coverage, and include the field of the species in the other cells. In three PBEsol tests outside metals, a quarter of the coverage moved a line by 0.14 to 0.37 eV, or 14 to 27% of the species' change to the vacuum level. A line also depends on its structure: bonds 0.02 Å shorter moved one molecule's Hf 4f by 0.22 eV.", "doubts_on_the_structure": ["With the adsorbate, r²SCAN+rVV10 has a magnetic state about 0.03 eV lower, which wasn't taken."], "substrate": {"about": "Its own lines are of a hole in a supercell of 128 atoms of the bulk crystal, at the slab's calculated lattice. The scales' crystals have lattices of their own, so even a pure metal's line can differ a little from the one that sets its scale.", "doubt": "Ta's levels in the clean slab's middle lie 0.8 eV higher than the bulk's, from the Fermi level in r²SCAN. So the slab is probably too thin, or too distorted, and its lines and shifts may be off by as much.", "binding_energy_eV": {"Ta 4f7/2": {"r²SCAN": 24.02, "RPBE": 23.92, "PBEsol": 23.89}, "N 1s": {"r²SCAN": 398.42, "RPBE": 398.45, "PBEsol": 398.64}}, "clean_face's_work_function_eV": {"r²SCAN": 3.28, "RPBE": 3.18, "PBEsol": 3.49}, "work_function_with_the_species_in_r²SCAN_eV": 3.47}, "lines": [{"line": "O 1s", "atom": "O1", "which_is": "O, bonded to 2 Ta of the surface", "atoms_like_it_with_itself": 1, "bond_lengths_ang": {"surface Ta": [1.94, 1.94]}, "height_over_the_clean_face's_outermost_heavy_atom_ang": 1.4, "binding_energy_eV": {"r²SCAN": 530.43, "RPBE": 530.42, "PBEsol": 530.55}, "shifts": [{"from": "free H2O's O bonded to 2 H", "eV": {"r²SCAN": -6.19, "RPBE": -6.3, "PBEsol": -5.86}, "initial-state_part_in_r²SCAN_eV": -0.72, "final-state_part_in_r²SCAN_eV": -5.47}], "in_r²SCAN": {"bader_charge_without_and_with_the_hole_e": [-1.16, -0.74], "species'_gain_of_bader_electrons_with_the_hole": 0.59, "correction_for_the_hole's_images_already_included_eV": -0.01}}, {"line": "Ta 4f7/2", "atom": "Ta2", "which_is": "surface Ta bonded to 3 N, and to O of the species", "atoms_like_it_with_itself": 1, "bond_lengths_ang": {"N": [2.0, 2.06, 2.21], "species O": [1.94]}, "height_over_the_clean_face's_outermost_heavy_atom_ang": 0.1, "binding_energy_eV": {"r²SCAN": 24.26, "RPBE": 24.05, "PBEsol": 24.0}, "shifts": [{"from": "the substrate's own line", "eV": {"r²SCAN": 0.24, "RPBE": 0.13, "PBEsol": 0.11}, "initial-state_part_in_r²SCAN_eV": -0.14, "final-state_part_in_r²SCAN_eV": 0.38}], "in_r²SCAN": {"bader_charge_without_and_with_the_hole_e": [2.01, 1.66], "correction_for_the_hole's_images_already_included_eV": 0.0}}, {"line": "Ta 4f7/2", "atom": "Ta3", "which_is": "surface Ta bonded to 4 N, and to O of the species", "atoms_like_it_with_itself": 1, "bond_lengths_ang": {"N": [1.96, 2.03, 2.04, 2.74], "species O": [1.94]}, "height_over_the_clean_face's_outermost_heavy_atom_ang": -0.1, "binding_energy_eV": {"r²SCAN": 24.19, "RPBE": 23.94, "PBEsol": 23.86}, "shifts": [{"from": "the substrate's own line", "eV": {"r²SCAN": 0.17, "RPBE": 0.02, "PBEsol": -0.03}, "initial-state_part_in_r²SCAN_eV": -0.18, "final-state_part_in_r²SCAN_eV": 0.35}], "in_r²SCAN": {"bader_charge_without_and_with_the_hole_e": [2.22, 1.79], "correction_for_the_hole's_images_already_included_eV": 0.0}}], "agreement_of_the_functionals": {"shifts_whose_sign_they_agree_on": 2, "shifts_whose_sign_they_disagree_on": 0, "other_shifts_within_0.1_eV_of_zero_in_one_or_more": 1, "their_mean_span": "0.25 eV, or 12% of the shifts' mean size"}, "clean_face's_top_atoms'_binding_energies_in_r²SCAN_eV": ["Ta bonded to 5 N, 0.7 Å deep: 23.85"], "structure": {"about": "In Å, with z along the outward normal. The atoms with lines are numbered, and the rest of the species and the slab's nearest atoms follow.", "cell_ang": [[12.409, 0.0, 0.0], [0.0, 12.409, 0.0], [0.0, 0.0, 17.0]], "atoms": ["O1 0.00 0.00 0.00", "Ta2 0.13 1.47 -1.26", "Ta3 -0.02 -1.28 -1.46", "N -0.02 -0.79 -3.36", "N 1.91 0.74 -1.83", "N -1.60 -2.50 -1.77", "N 1.62 -2.45 -1.81", "N 0.00 2.02 -3.24", "N -1.86 0.71 -1.83", "N 1.65 3.90 -1.97", "N -1.64 3.80 -1.87", "Ta -0.11 -4.25 -2.10", "Ta -1.32 -2.36 -4.12", "Ta 1.39 -2.24 -4.15", "Ta 1.38 0.68 -4.12", "Ta -1.35 0.69 -4.15", "Ta -3.31 -0.77 -2.10", "Ta 3.32 -0.95 -2.06", "Ta 3.31 2.41 -2.05", "Ta -3.16 2.38 -2.09"]}, "run_times": ["the ground state of a slab in VASP, in PBEsol and then RPBE and then r²SCAN (97 atoms): 1,405 s on 16 vCPUs (AMD EPYC).", "a core hole of a slab in VASP, in PBEsol and then RPBE and then r²SCAN, 3 runs (97 atoms): 1,982 to 2,647 s each on 16 vCPUs (AMD EPYC)."]}